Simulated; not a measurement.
{"material": "amorphous P₂O₅ on monolayer MoSe₂", "family": "amorphous insulators on monolayer channels", "design": {"channel": "MoSe2", "host": "P", "guest": null, "share": 0.5, "nitrogen": 0}, "what": "one periodic stack of amorphous P₂O₅ and monolayer MoSe₂, with two interfaces", "formula": "Mo12H8O99P38Se24", "method": "A stack is periodic, with one perfect trigonal prismatic sheet of 12 formula units between the two faces of a film of the insulator. The film was melted and quenched alone by the learned potential PET-MAD, with every mass set to 25 u, and four hydrogens on each face, which extra anions balance (two H₂O in an oxide). Restraints kept it within 21 Å, the anions apart, and each hydrogen on an anion near its face. That potential, with D3's dispersion, laid the sheet on the film and set the stack's height. Then r²SCAN+rVV10 relaxed its atoms for up to about eight steps at Γ, and r²SCAN at one other k-point lined up the sheet and the film's middle by the potentials at their atoms. The insulator's edges are medians over 6 cells of the glass alone, which PET-MAD quenched and r²SCAN relaxed. They are from PBE0 with 1/ε∞ of exact exchange, in one snapshot of PET-MAD's zero-point and 300 K vibrations. The sheet is cut from the 2H crystal, as r²SCAN+rVV10 relaxes that. Its edges are the free sheet's in HSE06, each moved as spin–orbit coupling moves r²SCAN's. The code is our DFT code, but for the crystal, the spin–orbit shifts and the glass's ε∞, which are VASP's.", "check_against_measurements": {"summary": "This method failed its check, against 20 barriers for holes by photoemission on MoS₂ and WS₂ of one or more layers. A change of insulator was 1.31 eV off (root mean square), where 0.5 was allowed and predicting no change gives 1.28. The values were 1.0 eV off, and the worst, one each of TiO₂ and ZnO, 2.5 eV. Three changes of channel on silica were 0.95 eV off, against 0.57. Six conduction edges by internal photoemission were from 0.4 eV too low to 1.4 eV too high. These figures are from before hydrogen was tethered to the anions in the melt. The channel's gap, which the barrier for electrons subtracts, is unchecked, as are the density, the permittivity and the bonds.", "properties": {}}, "caveats": ["The barriers rest on the dipoles of the film's faces, which the potential and the assumed amount of hydrogen set, and the standard errors leave that out. The potential feels no long-range field, and nothing keeps a film unpolarised. So a stack's barriers are for the film's middle, between faces whose own can differ by 2 eV. An insulator that is grown on a sheet may meet it quite differently, and its screening of the sheet's gap isn't included.", "A stack has a gap if r²SCAN gives it over 0.3 eV at its one k-point. The others are averaged in, and the mean is unsound if they are the majority.", "By our own rule, a cell is partly crystallised if its cations' strongest Bragg peak is over half a perfect crystal's. Glassy ones have 0.15 to 0.4 of it, and some lie between.", "The hybrid's gaps of these glasses can miss those of real films by about 2 eV either way. Silica's is 9.9 eV against a measured 8.9 (Afanas'ev and Stesmans, 2000).", "The quick quench leaves defects in some films, such as molecules of water, or silicon with under four anions."], "this_stack": {"electron_barrier_ev": 4.328, "hole_barrier_ev": 2.782, "r2scan_gap_at_one_k_point_ev": 0.051}, "mean_of_all_stacks": {"electron_barrier_ev": 2.018, "hole_barrier_ev": 5.092, "percent_with_a_gap": 81.25}, "partly_crystallised": false, "strongest_bragg_peak_of_the_cations": 0.225, "closest_pair_across_without_hydrogen": {"atoms": "Se–O", "angstrom": 3.03}, "hydrogens_on_no_anion": 0, "oxygens_with_two_or_more_hydrogens": 2, "quench_ps": 15.3, "structure_from_learned_potential": {"lattice_angstrom": [[11.46, 0.0, 0.0], [-5.73, 9.924, 0.0], [0.0, 0.0, 28.454]], "sites_fractional": [["Mo", 0.1672, 0.6622, 0.0558], ["Se", 0.8332, 0.3294, 0.9978], ["Se", 0.8338, 0.3273, 0.1145], ["Mo", 0.3341, 0.9965, 0.0559], ["Se", 0.9999, 0.6613, 0.998], ["Se", 0.002, 0.6636, 0.1146], ["Mo", 0.1664, 0.1623, 0.0554], ["Se", 0.8348, 0.8291, 0.9972], ["Se", 0.8345, 0.8299, 0.1137], ["Mo", 0.3336, 0.4952, 0.0552], ["Se", 0.0005, 0.1625, 0.9968], ["Se", 0.9999, 0.1618, 0.1139], ["Mo", 0.5014, 0.8297, 0.0555], ["Se", 0.1665, 0.4952, 0.997], ["Se", 0.1658, 0.4939, 0.1131], ["Mo", 0.5001, 0.3286, 0.056], ["Se", 0.1672, 0.9956, 0.9976], ["Se", 0.1671, 0.9966, 0.114], ["Mo", 0.6689, 0.6633, 0.0559], ["Se", 0.334, 0.3289, 0.9972], ["Se", 0.3326, 0.3288, 0.1133], ["Mo", 0.8344, 0.9961, 0.0554], ["Se", 0.5015, 0.6629, 0.9973], ["Se", 0.5022, 0.6621, 0.1128], ["Mo", 0.667, 0.1622, 0.0559], ["Se", 0.334, 0.8294, 0.9977], ["Se", 0.3344, 0.8297, 0.1136], ["Mo", 0.8351, 0.4956, 0.0571], ["Se", 0.5007, 0.1628, 0.9978], ["Se", 0.5001, 0.1625, 0.1143], ["Mo", 0.0009, 0.8291, 0.0561], ["Se", 0.6701, 0.4969, 0.9999], ["Se", 0.6668, 0.4957, 0.1147], ["Mo", 0.9996, 0.3277, 0.0554], ["Se", 0.6675, 0.9966, 0.9971], ["Se", 0.6676, 0.9957, 0.114], ["O", 0.6782, 0.8803, 0.3978], ["O", 0.0998, 0.891, 0.5462], ["P", 0.6709, 0.9805, 0.5212], ["P", 0.7048, 0.71, 0.7199], ["O", 0.0616, 0.7833, 0.7703], ["O", 0.7811, 0.8158, 0.4691], ["O", 0.0845, 0.7346, 0.389], ["O", 0.9489, 0.4055, 0.4011], ["O", 0.2368, 0.1433, 0.5723], ["P", 0.0656, 0.8015, 0.3493], ["O", 0.6107, 0.2214, 0.8626], ["O", 0.1711, 0.1669, 0.4297], ["O", 0.2972, 0.428, 0.2955], ["O", 0.6967, 0.2439, 0.7107], ["P", 0.0005, 0.8064, 0.5912], ["O", 0.7738, 0.5766, 0.8913], ["O", 0.6082, 0.8222, 0.5191], ["P", 0.3898, 0.9005, 0.544], ["O", 0.201, 0.1619, 0.7591], ["O", 0.0065, 0.2839, 0.8697], ["O", 0.0534, 0.2591, 0.273], ["O", 0.7733, 0.4674, 0.7595], ["O", 0.7547, 0.2139, 0.6023], ["O", 0.3707, 0.3552, 0.2205], ["O", 0.3304, 0.1912, 0.6856], ["P", 0.4157, 0.4376, 0.2624], ["O", 0.3531, 0.0124, 0.555], ["O", 0.8034, 0.4798, 0.6704], ["O", 0.5934, 0.6058, 0.7553], ["P", 0.4315, 0.531, 0.752], ["O", 0.3583, 0.8292, 0.5948], ["P", 0.78, 0.6969, 0.3407], ["P", 0.788, 0.3834, 0.7239], ["O", 0.5383, 0.3013, 0.3647], ["O", 0.4545, 0.473, 0.3769], ["O", 0.0143, 0.1001, 0.5015], ["O", 0.3629, 0.4896, 0.7967], ["O", 0.0926, 0.9555, 0.3543], ["O", 0.4238, 0.8238, 0.679], ["O", 0.5012, 0.5953, 0.2522], ["O", 0.3515, 0.6425, 0.1991], ["O", 0.3035, 0.8564, 0.8004], ["P", 0.9714, 0.3365, 0.8287], ["O", 0.1834, 0.4739, 0.4331], ["P", 0.4379, 0.1421, 0.3683], ["O", 0.9354, 0.9979, 0.4184], ["P", 0.1079, 0.0784, 0.8036], ["P", 0.2478, 0.6509, 0.2357], ["P", 0.2998, 0.1771, 0.4545], ["O", 0.7985, 0.1264, 0.257], ["O", 0.2394, 0.051, 0.488], ["O", 0.5092, 0.4145, 0.2959], ["P", 0.0243, 0.1259, 0.4514], ["O", 0.3765, 0.199, 0.8655], ["O", 0.7751, 0.0227, 0.5633], ["O", 0.5056, 0.0659, 0.3623], ["P", 0.2263, 0.0335, 0.5443], ["O", 0.5794, 0.4256, 0.8357], ["P", 0.6928, 0.5003, 0.652], ["O", 0.3712, 0.7175, 0.2733], ["O", 0.8227, 0.275, 0.8137], ["O", 0.3321, 0.1196, 0.3262], ["O", 0.5387, 0.7632, 0.6099], ["P", 0.3217, 0.1444, 0.7384], ["P", 0.4022, 0.3454, 0.6694], ["O", 0.8789, 0.7512, 0.8291], ["O", 0.9087, 0.8573, 0.6024], ["P", 0.6209, 0.5197, 0.883], ["O", 0.9819, 0.9516, 0.7752], ["O", 0.6917, 0.5185, 0.5994], ["O", 0.9235, 0.7226, 0.3226], ["P", 0.42, 0.7637, 0.6269], ["O", 0.7765, 0.0265, 0.6507], ["O", 0.7081, 0.7323, 0.3072], ["O", 0.726, 0.0536, 0.4779], ["O", 0.2046, 0.6665, 0.7275], ["P", 0.0411, 0.3899, 0.4457], ["O", 0.0076, 0.0373, 0.6805], ["P", 0.7898, 0.8724, 0.4175], ["O", 0.5963, 0.834, 0.2213], ["O", 0.5543, 0.3783, 0.9128], ["O", 0.151, 0.0514, 0.2665], ["O", 0.189, 0.9926, 0.8173], ["O", 0.9122, 0.6664, 0.5584], ["P", 0.9321, 0.1018, 0.6667], ["O", 0.5546, 0.3749, 0.6655], ["P", 0.8836, 0.1361, 0.2967], ["O", 0.7032, 0.8337, 0.7134], ["P", 0.0245, 0.341, 0.7268], ["O", 0.3281, 0.81, 0.505], ["O", 0.8257, 0.6685, 0.2014], ["O", 0.5502, 0.991, 0.5442], ["O", 0.413, 0.6332, 0.7211], ["P", 0.9344, 0.7979, 0.7823], ["O", 0.176, 0.7179, 0.2206], ["O", 0.9684, 0.1876, 0.618], ["P", 0.6444, 0.7173, 0.4969], ["O", 0.1122, 0.4344, 0.3365], ["O", 0.9261, 0.1958, 0.707], ["O", 0.4041, 0.3063, 0.471], ["P", 0.1492, 0.3977, 0.2897], ["O", 0.8999, 0.9332, 0.216], ["O", 0.1575, 0.4065, 0.705], ["P", 0.7609, 0.5797, 0.5473], ["O", 0.9458, 0.4191, 0.7225], ["O", 0.3496, 0.114, 0.4129], ["O", 0.0793, 0.7779, 0.6253], ["O", 0.2539, 0.9844, 0.7339], ["O", 0.2931, 0.6219, 0.6452], ["O", 0.032, 0.3099, 0.7808], ["O", 0.8825, 0.2309, 0.3389], ["P", 0.5428, 0.4377, 0.3526], ["P", 0.4776, 0.7124, 0.2362], ["P", 0.9484, 0.3863, 0.3483], ["O", 0.9093, 0.0337, 0.3163], ["O", 0.7168, 0.4735, 0.5129], ["O", 0.1526, 0.4994, 0.2511], ["P", 0.1892, 0.0076, 0.3087], ["O", 0.975, 0.3892, 0.4896], ["O", 0.0297, 0.4944, 0.8278], ["O", 0.7008, 0.5376, 0.353], ["O", 0.6878, 0.6246, 0.6738], ["O", 0.8408, 0.7253, 0.7397], ["P", 0.2129, 0.897, 0.7814], ["P", 0.8096, 0.1248, 0.6053], ["O", 0.8216, 0.7661, 0.39], ["O", 0.9946, 0.2312, 0.4297], ["O", 0.3521, 0.3838, 0.6296], ["O", 0.1761, 0.8592, 0.3068], ["P", 0.5323, 0.2897, 0.8656], ["O", 0.705, 0.682, 0.5412], ["O", 0.404, 0.41, 0.7188], ["O", 0.9093, 0.4615, 0.3172], ["O", 0.5647, 0.6072, 0.8898], ["O", 0.4425, 0.2068, 0.7671], ["P", 0.312, 0.6761, 0.6984], ["O", 0.5393, 0.6091, 0.4702], ["H", 0.9722, 0.9794, 0.2386], ["H", 0.8251, 0.9404, 0.2283], ["H", 0.8521, 0.7605, 0.2116], ["H", 0.8592, 0.6331, 0.2251], ["H", 0.8291, 0.6483, 0.8673], ["H", 0.7485, 0.2597, 0.8355], ["H", 0.1264, 0.5448, 0.8318], ["H", 0.3442, 0.1182, 0.8464]]}, "structure_after_r2scan": {"lattice_angstrom": [[11.46, 0.0, 0.0], [-5.73, 9.924, 0.0], [0.0, 0.0, 28.454]], "sites_fractional": [["Mo", 0.1868, 0.6672, 0.0568], ["Se", 0.8523, 0.3359, 0.9981], ["Se", 0.8538, 0.3354, 0.1156], ["Mo", 0.3556, 0.0043, 0.0572], ["Se", 0.0211, 0.6698, 0.9983], ["Se", 0.0217, 0.6708, 0.1158], ["Mo", 0.1877, 0.1683, 0.0563], ["Se", 0.8537, 0.8361, 0.9981], ["Se", 0.8534, 0.8365, 0.1151], ["Mo", 0.3564, 0.5043, 0.0564], ["Se", 0.0217, 0.1704, 0.9977], ["Se", 0.0222, 0.1707, 0.1152], ["Mo", 0.5195, 0.8368, 0.0575], ["Se", 0.1877, 0.5021, 0.9978], ["Se", 0.1862, 0.5, 0.1147], ["Mo", 0.5194, 0.3366, 0.0564], ["Se", 0.1875, 0.0014, 0.9984], ["Se", 0.1872, 0.0029, 0.1155], ["Mo", 0.6884, 0.6683, 0.057], ["Se", 0.3542, 0.3364, 0.9975], ["Se", 0.3536, 0.3361, 0.1149], ["Mo", 0.8567, 0.005, 0.0566], ["Se", 0.5227, 0.672, 0.9984], ["Se", 0.5225, 0.67, 0.1152], ["Mo", 0.6877, 0.1674, 0.0571], ["Se", 0.3537, 0.8361, 0.9986], ["Se", 0.3523, 0.8358, 0.1156], ["Mo", 0.8567, 0.5046, 0.0574], ["Se", 0.5213, 0.169, 0.9988], ["Se", 0.5219, 0.1712, 0.1155], ["Mo", 0.0188, 0.8357, 0.057], ["Se", 0.6898, 0.5039, 0.9993], ["Se", 0.6873, 0.5016, 0.1157], ["Mo", 0.0185, 0.3356, 0.0562], ["Se", 0.6873, 0.0018, 0.9985], ["Se", 0.6891, 0.0022, 0.1159], ["O", 0.6587, 0.842, 0.3972], ["O", 0.1072, 0.8781, 0.5511], ["P", 0.6901, 0.0005, 0.5196], ["P", 0.6964, 0.7204, 0.7047], ["O", 0.0323, 0.7738, 0.768], ["O", 0.7824, 0.7964, 0.4661], ["O", 0.1023, 0.7431, 0.3901], ["O", 0.9408, 0.3885, 0.4117], ["O", 0.238, 0.134, 0.5724], ["P", 0.0745, 0.8024, 0.3502], ["O", 0.5907, 0.1789, 0.8485], ["O", 0.1566, 0.1339, 0.4282], ["O", 0.2907, 0.4209, 0.3056], ["O", 0.6919, 0.2614, 0.716], ["P", 0.0166, 0.8098, 0.5993], ["O", 0.7605, 0.5527, 0.8759], ["O", 0.666, 0.8543, 0.527], ["P", 0.4021, 0.9062, 0.534], ["O", 0.1905, 0.1574, 0.7611], ["O", 0.996, 0.3047, 0.8699], ["O", 0.0503, 0.2538, 0.2826], ["O", 0.767, 0.4961, 0.757], ["O", 0.7381, 0.2464, 0.5982], ["O", 0.3557, 0.3619, 0.2259], ["O", 0.3239, 0.1855, 0.6886], ["P", 0.4061, 0.4369, 0.269], ["O", 0.3621, 0.0099, 0.554], ["O", 0.7919, 0.4831, 0.6685], ["O", 0.5912, 0.6187, 0.7417], ["P", 0.43, 0.5465, 0.7444], ["O", 0.3417, 0.7954, 0.5749], ["P", 0.7902, 0.6846, 0.3377], ["P", 0.7817, 0.404, 0.7251], ["O", 0.5297, 0.2993, 0.37], ["O", 0.4793, 0.4957, 0.3804], ["O", 0.996, 0.0611, 0.4992], ["O", 0.3759, 0.533, 0.7911], ["O", 0.0838, 0.9495, 0.3546], ["O", 0.4178, 0.8145, 0.6603], ["O", 0.4909, 0.5958, 0.2632], ["O", 0.3482, 0.6409, 0.2058], ["O", 0.2615, 0.8293, 0.804], ["P", 0.9701, 0.3653, 0.829], ["O", 0.1705, 0.4646, 0.4496], ["P", 0.4313, 0.1402, 0.3682], ["O", 0.9162, 0.9868, 0.4137], ["P", 0.0874, 0.0697, 0.8032], ["P", 0.24, 0.6448, 0.2413], ["P", 0.2886, 0.1564, 0.4546], ["O", 0.8038, 0.1779, 0.26], ["O", 0.2321, 0.033, 0.4891], ["O", 0.5001, 0.4062, 0.2996], ["P", 0.0128, 0.1, 0.4501], ["O", 0.3653, 0.156, 0.8739], ["O", 0.8008, 0.0839, 0.5578], ["O", 0.4966, 0.065, 0.356], ["P", 0.2304, 0.0237, 0.5457], ["O", 0.5389, 0.3818, 0.8364], ["P", 0.6786, 0.4939, 0.6468], ["O", 0.3605, 0.7178, 0.2795], ["O", 0.8249, 0.3178, 0.813], ["O", 0.3214, 0.1297, 0.3298], ["O", 0.507, 0.7136, 0.5966], ["P", 0.3082, 0.1345, 0.7412], ["P", 0.3861, 0.3382, 0.6714], ["O", 0.8275, 0.74, 0.8162], ["O", 0.9273, 0.8649, 0.6091], ["P", 0.6063, 0.4766, 0.8829], ["O", 0.9677, 0.9528, 0.7698], ["O", 0.6796, 0.4931, 0.5929], ["O", 0.936, 0.7106, 0.323], ["P", 0.3973, 0.7329, 0.6116], ["O", 0.7745, 0.0656, 0.645], ["O", 0.7257, 0.7222, 0.302], ["O", 0.7193, 0.0514, 0.472], ["O", 0.2139, 0.6909, 0.7186], ["P", 0.0269, 0.3656, 0.4556], ["O", 0.0086, 0.0802, 0.6717], ["P", 0.7794, 0.8487, 0.415], ["O", 0.5913, 0.8354, 0.2312], ["O", 0.5756, 0.3379, 0.9102], ["O", 0.143, 0.0524, 0.2683], ["O", 0.1608, 0.9786, 0.8181], ["O", 0.9215, 0.6572, 0.5755], ["P", 0.9286, 0.1432, 0.6633], ["O", 0.5409, 0.3755, 0.6635], ["P", 0.8706, 0.1452, 0.2971], ["O", 0.6881, 0.8392, 0.6948], ["P", 0.0184, 0.3642, 0.728], ["O", 0.3618, 0.8557, 0.4869], ["O", 0.8389, 0.6611, 0.2034], ["O", 0.5596, 0.9878, 0.545], ["O", 0.4026, 0.628, 0.7063], ["P", 0.9067, 0.7954, 0.7735], ["O", 0.1602, 0.7027, 0.2258], ["O", 0.9643, 0.246, 0.6187], ["P", 0.6641, 0.7276, 0.5046], ["O", 0.1062, 0.4304, 0.3455], ["O", 0.9158, 0.2183, 0.7084], ["O", 0.3837, 0.2899, 0.4707], ["P", 0.1445, 0.394, 0.2985], ["O", 0.8881, 0.9174, 0.2178], ["O", 0.1483, 0.4241, 0.704], ["P", 0.7828, 0.5855, 0.5502], ["O", 0.941, 0.4437, 0.7243], ["O", 0.3482, 0.0993, 0.4147], ["O", 0.1043, 0.7986, 0.6346], ["O", 0.2365, 0.9738, 0.7362], ["O", 0.2642, 0.6077, 0.6349], ["O", 0.0309, 0.3354, 0.7814], ["O", 0.8789, 0.2219, 0.3467], ["P", 0.548, 0.4395, 0.3547], ["P", 0.4711, 0.7131, 0.2443], ["P", 0.9415, 0.376, 0.3582], ["O", 0.8662, 0.0189, 0.3082], ["O", 0.7658, 0.5059, 0.5089], ["O", 0.1504, 0.4936, 0.2589], ["P", 0.1843, 0.0109, 0.3101], ["O", 0.9495, 0.3423, 0.499], ["O", 0.0377, 0.5238, 0.8286], ["O", 0.7073, 0.5263, 0.3504], ["O", 0.68, 0.6279, 0.6603], ["O", 0.8357, 0.7446, 0.7249], ["P", 0.1827, 0.8808, 0.7824], ["P", 0.8085, 0.1716, 0.602], ["O", 0.8261, 0.7557, 0.3869], ["O", 0.0002, 0.2206, 0.433], ["O", 0.327, 0.369, 0.6324], ["O", 0.1862, 0.8697, 0.3082], ["P", 0.5179, 0.2477, 0.8626], ["O", 0.7416, 0.6986, 0.5451], ["O", 0.3915, 0.4063, 0.7205], ["O", 0.8992, 0.4525, 0.3294], ["O", 0.5412, 0.5471, 0.9024], ["O", 0.427, 0.1919, 0.7707], ["P", 0.3039, 0.6782, 0.6864], ["O", 0.5372, 0.6191, 0.4883], ["H", 0.9613, 0.9684, 0.2397], ["H", 0.8095, 0.8987, 0.2363], ["H", 0.8592, 0.7532, 0.2114], ["H", 0.9008, 0.6466, 0.2221], ["H", 0.7941, 0.626, 0.8512], ["H", 0.7396, 0.2581, 0.8306], ["H", 0.1352, 0.5733, 0.8296], ["H", 0.3174, 0.0806, 0.8524]]}, "definitions": "The barrier for holes is the channel's valence edge less the insulator's, and that for electrons is the insulator's conduction edge less the channel's. By our own rule, the glass's valence edge passes over one filled level for every 20 anions, which in oxides usually puts it 0.2 to 0.7 eV under the highest, and with nitrogen can put it further. Its conduction edge passes over up to as many empty levels that are spread over fewer than ten atoms.", "run_times": ["r²SCAN and HSE06 on the channel in our DFT code, 2 runs (3 to 12 atoms): 10 to 58 s each on 16 vCPUs (AMD EPYC).", "melt, quench and vibrations of the glass with PET-MAD, 6 runs (112 atoms): 2,227 to 4,585 s each on 4 vCPUs (AMD EPYC).", "r²SCAN relaxation of the glass in our DFT code, 6 runs (112 atoms): 419 to 1,302 s each on 16 vCPUs (AMD EPYC, Intel Xeon).", "levels of the glass in our DFT code, once with HSE06 and twice with dielectric-dependent PBE0, 6 runs (112 atoms): 231 to 445 s each on 16 vCPUs (AMD EPYC, Intel Xeon).", "melt and quench of the film with PET-MAD, 16 runs (145 atoms): 1,246 to 2,628 s each on 4 vCPUs (AMD EPYC, Intel Xeon).", "relaxation of the sheet on the film with PET-MAD and D3, 16 runs (181 atoms): 330 to 642 s each on 4 vCPUs (AMD EPYC, Intel Xeon).", "r²SCAN+rVV10 relaxation of the stack in our DFT code, 16 runs (181 atoms): 85 to 397 s each on 16 vCPUs (AMD EPYC, Intel Xeon)."]}